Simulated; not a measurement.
{"formula": "KNaHgSe2", "space_group": "P2/c", "property": "spin–orbit splittings at the band edges", "method": {"name": "r²SCAN with spin–orbit coupling", "program": "dft", "known_error": "In our tests on 11 semiconductors with no atom heavier than tellurium, r²SCAN's split-off energies were typically 5% under the measured ones (in Carrier and Wei, arXiv:cond-mat/0403409), while its gaps are usually too narrow, and its spin splittings have had only one test against measurement (Sakano et al., arXiv:1205.3005)."}, "notes": ["The bands, and so the gap, were made self-consistent with spin–orbit coupling, with no atom moved.", "The crystal has an inversion, which with time reversal keeps every level twofold, so no band's spins are split.", "Coordinates of k are in the reciprocal axes of the conventional cell.", "The remaining notes are on the crystal's structure and ground state.", "The gap in r²SCAN+rVV10 is typically 20 to 30% too narrow, by our tests."], "structure": {"cell": {"a": 7.539, "b": 5.762, "c": 7.329, "beta": 104.52}, "sites": [["K", "2e", 0, 0.2916, 0.25], ["Na", "2f", 0.5, 0.9968, 0.25], ["Hg", "2b", 0.5, 0.5, 0], ["Se", "4g", 0.2452, 0.2267, 0.9327]], "relaxed_in": "r²SCAN+rVV10", "starting_structure": "a calculated one from the Alexandria database"}, "values": {"r²SCAN_gap_without_the_coupling_eV": 2.08, "r²SCAN_gap_with_the_coupling_eV": 2.06, "valence_top_at": "zone-boundary point k = (0.5, 0, 0)", "conduction_bottom_at": "Γ", "valence_spin_splitting_meV": 0, "valence_spin_splitting_coefficient_α_eV_Å": 0, "conduction_spin_splitting_meV": 0, "conduction_spin_splitting_coefficient_α_eV_Å": 0}, "ground_state": {"method": "r²SCAN+rVV10", "program": "dft", "energy_above_hull_meV_per_atom": 15, "magnetic_order": "none"}, "notes_on_the_results": {"notes": ["Without the coupling, neither edge is a threefold level that lies clear of the other bands, so no split-off energy is given."]}, "run_times": {"this_property": ["r²SCAN single point, 2 runs (10 atoms): 10 s (36 k-points) and 22 s (120 k-points) on 4 vCPUs (Intel Xeon).", "r²SCAN single point with band energies (10 atoms, 36 k-points, bands at 92 k-points): 11 s on 16 vCPUs (Intel Xeon).", "r²SCAN single point with band energies (10 atoms, 36 k-points, bands at 20 k-points): 11 s on 4 vCPUs (Intel Xeon).", "r²SCAN+SOC single point with band energies (10 atoms, 36 k-points, with a search for the band edges over many further k-points): 30 s on 16 vCPUs (Intel Xeon).", "Together these used 14 vCPU-minutes."]}}